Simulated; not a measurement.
{"formula": "MoCl3", "space_group": "C2/m", "property": "relaxed structure and formation energy", "method": {"name": "r²SCAN+U+rVV10 (U = 2.7 eV on Mo)", "program": "dft", "known_error": "On oxides and halides with a U in our tests, it missed measured formation enthalpies by 0.03 eV per atom and volumes by 2% on average. Its competing phases and elements may have used one too. Put on one zero, their energies agreed within 0.13 meV per atom in nine of ten, but about one magnetic run in fifty ended in another state."}, "notes": ["The hull is built from a list of measured and predicted phases of these elements, in the same method. Most of those were relaxed by a learned potential and then loosely by DFT, which in a few left the potential's cell as it was.", "The energies of the metals with a U, and of O₂, F₂ and Cl₂, each have a shift that is fitted to measured formation enthalpies.", "A label such as Cl1 counts that element's sites, in the structure's order.", "The formation energy is relative to Mo's fitted energy and Cl₂'s fitted energy.", "r²SCAN+U+rVV10 can choose the wrong magnetic order, or give one to a crystal that really has none."], "caution": "Some of these results are doubtful; see the notes after them.", "structure": {"cell": {"a": 6.196, "b": 10.726, "c": 6.207, "beta": 109.05}, "sites": [["Mo", "4g", 0, 0.1664, 0], ["Cl", "4i", 0.2338, 0, 0.2421], ["Cl", "8j", 0.2503, 0.328, 0.2399]], "relaxed_in": "r²SCAN+U+rVV10 (U = 2.7 eV on Mo)", "before_relaxation": {"source": "a calculated one from the Materials Project", "space_group": "C2/m", "cell": {"a": 6.282, "b": 10.036, "c": 6.96, "beta": 107.54}, "sites": [["Mo", "4g", 0, 0.1463, 0], ["Cl", "4i", 0.2318, 0, 0.2491], ["Cl", "8j", 0.2373, 0.3296, 0.1985]]}}, "values": {"formation_energy_eV_per_atom": -1.308, "energy_above_hull_meV_per_atom": 0, "band_gap_eV": 3.7, "gap_is_direct": false, "least_direct_gap_eV": 3.74, "density_g_per_cm3": 3.45, "volume_Å3_per_atom": 24.37, "magnetic_order": "antiferromagnetic", "kind_of_order_is_decided_in_this_method": true, "net_moment_μB_per_formula_unit": 0.0, "dimensions_of_bonding": 2, "is_polar": false, "nearest_neighbours_Å": {"Mo–Cl": 2.47}, "neighbours": {"Mo": "6 Cl at 2.47 Å [MoCl₆ octahedron]", "Cl1": "2 Mo at 2.47 Å (92° apart)", "Cl2": "2 Mo at 2.47 Å (93° apart)"}, "shortest_distances_of_other_pairs_Å": {"Mo–Mo": 3.57}, "lowest_mixture_of_other_formulas": [{"formula": "MoCl4", "space_group": "P2/c", "share_of_atoms": 0.938, "formation_energy_eV_per_atom": -1.06, "structure_is_from": "the Materials Project"}, {"formula": "Mo", "share_of_atoms": 0.062}], "energy_above_that_mixture_meV_per_atom": -314}, "measured": ["Measured: density 3.74 g/cm³ (α).", "Measured: formation enthalpy -403.3 kJ/mol (α, 298.15 K).", "Measured: volume 22.22 Å³/atom (diffraction)."], "notes_on_the_results": {"notes": ["DFT reaches this structure both by itself and after a learned potential has taken the relaxation's first steps. No distortion of lower symmetry was looked for, except any that an order of spins or orbitals brings, so the crystal may be unstable against one.", "Through its 6 Cl, Mo shares edges with 3 Mo.", "The strongest bonds, judged by their lengths, form layers, and the shortest contact between those is Cl–Cl at 3.64 Å.", "Another structure of this formula, one from the Materials Project in space group P-31c, is level with the crystal, and has nearly the same volume.", "The lowest calculated mixture of competing phases rests on the fitted energy of Mo, with which that metal's compounds are usually off by 0.1 eV for each of its atoms, and seldom by over 0.3. Alloys and other metal-rich compounds of Mo are left out in r²SCAN+U+rVV10, and one of them might lower the mixture.", "Occupations of the d shells' natural orbitals, out of 1 for each spin, with U = 2.7 eV on Mo: Mo, majority 0.98 × 3, 0.35 × 2 and minority 0.29 × 2, 0.10 × 2, 0.09.", "The band gap is indirect, from the zone-boundary point k = (0, 1, 0) to a point near k = (0.2, 0.59, 0.36). The least direct gap lies at the zone-boundary point k = (0, 1, 0). Here k is in the reciprocal axes of the conventional cell.", "A U works against bonds between atoms of Mo or W, and favours moments in their place. In our tests the U stretched the Mo–Mo pairs of four halides 0.6 to 0.7 Å beyond their measured lengths, which r²SCAN alone missed by 0.2 to 0.3. It stretched two other crystals' by 0.2, and left several as they were. In this crystal, atoms of Mo or W have moments, and their polyhedra share edges or faces. Not all such neighbours really bond. But if these do, their moments, their couplings and the gap may be false, and a form with shorter bonds may be more stable.", "The gap in r²SCAN+U+rVV10 may be too narrow, but a U on Mo or W can also open a gap in a crystal that is really a metal."]}, "run_times": {"relaxation_and_ground_state": ["r²SCAN+U+rVV10 single point, 12 runs (8 atoms): from 7 s (60 k-points, light settings) to 14 s (60 k-points, spin-polarised) on 4 vCPUs (AMD EPYC), summing to 2.1 min.", "r²SCAN+U+rVV10 single point, 43 runs (spin-polarised, light settings): from 6 s (16 atoms, 30 k-points) to 16 s (32 atoms, 16 k-points) on 16 vCPUs (AMD EPYC), summing to 6.7 min.", "r²SCAN+U+rVV10 search for the lowest filling of the orbitals, 2 runs (8 atoms, 18 k-points, spin-polarised, light settings): 91 s to 1.7 min each on 4 vCPUs (AMD EPYC).", "r²SCAN+U+rVV10 relaxation, 18 runs (spin-polarised): from 9 s (8 atoms, 36 k-points, 2 steps) to 53 s (8 atoms, 6×6×6 k-mesh, 2 steps) on 16 vCPUs (AMD EPYC), summing to 4.8 min.", "r²SCAN+U+rVV10 single point with band energies, 3 runs (8 atoms, 6×6×6 k-mesh, spin-polarised): from 15 s (bands at 38 k-points) to 17 s (bands at 85 k-points) on 16 vCPUs (AMD EPYC), summing to 47 s.", "Together these used 3.6 vCPU-hours."]}}